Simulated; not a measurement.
{"formula": "Mg2RuZn3", "space_group": "R-3m", "property": "optical response and colour of a metal", "method": {"name": "r²SCAN", "program": "dft", "known_error": "In our tests on 21 metals, its reflectance near 633 nm missed the measured one by 4 percentage points in the median, but by 19 to 28 in copper, TiN and AuAl₂, and in an earlier test by 38 in VN."}, "notes": ["The spectrum is that of independent particles, without local fields or spin–orbit coupling. The free electrons' damping isn't calculated, but taken as 0.1 eV. The transitions between bands are smeared by 0.1 eV, and their lifetimes, which would smooth peaks and dips, are left out.", "A reflectance is a flat surface's at normal incidence, and the colour is that of its mirror reflection in daylight. They and ε are means over polarisations. The film is free-standing and has that mean ε, and the sunlight is AM1.5G. The sphere is far smaller than the wavelength, and a value for a range is a mean over photon energy. The dip is the lowest clear local minimum from 390 to 750 nm, and its place is only rough.", "The lowest plasmon is taken as the first energy at which ε₁ rises through zero with an ε₂ under 2, or under 5 if that zero is sharp. The strongest peak of energy loss can lie far higher. Over 8 eV ε₁ often grazes zero, so the plasmon can be many eV wide, and another zero could have counted. Its energy hasn't been tested against measurement."], "values": {"unscreened_plasma_energy_of_free_electrons_eV": 3.58, "least_unscreened_plasma_energy_over_polarisations_eV": 3.45, "polarisation_of_plasmon_and_onset": "none, as they are those of the mean ε", "lowest_plasmon_eV": 14.7, "interband_onset_eV": null, "reflectance_percent": {"450 nm": 54, "550 nm": 48, "633 nm": 47, "650 nm": 47}, "permittivity_at_633_nm": {"ε1": 5.7, "ε2": 16}, "dip_in_reflectance": {"wavelength_nm": 600, "reflectance_percent": 46}, "interband_ε2": {"0.5 eV": 51, "0.75 eV": 25, "1 eV": 22, "1.25 eV": 23, "1.5 eV": 22, "2 eV": 16, "3 eV": 19, "5 eV": 8.1}, "colour_CIELAB": {"L*": 75, "a*": 1, "b*": -6, "C*": 6}, "sunlight_absorbed_by_an_opaque_piece_percent": 46, "daylight_through_a_10_nm_film_percent": 24, "width_of_hyperbolic_range_eV": 0.0, "absorption_of_a_small_sphere_in_water_um2_per_um3": {"400 to 700 nm": 12, "700 to 1350 nm": 6.1}, "mean_interband_ε2_from_800_to_2500_nm": 26}, "structure": {"cell": {"a": 5.056, "c": 12.786}, "sites": [["Mg", "6c", 0, 0, 0.3653], ["Ru", "3a", 0, 0, 0], ["Zn", "9d", 0.5, 0, 0.5]], "relaxed_in": "r²SCAN", "starting_structure": "a calculated one from the Alexandria database"}, "ground_state": {"method": "r²SCAN", "program": "dft", "energy_above_hull_meV_per_atom": 0, "magnetic_order": "none"}, "notes_on_the_results": {"notes": ["The free electrons' plasma energy is 3.58 eV (3.5 across c and 3.8 along c). The mean ε₁ first rises through zero at 0.97 eV, but with an ε₂ of 24 that is too damped to count as a plasmon. The lowest zero that is sharp, or has little loss, is the plasmon at 14.70 eV.", "Up to 8 eV, the mean ε₂ of the transitions between bands has a local peak of 22 at 2.6 eV. It is already over 1 at 0.3 eV, the lowest energy that is looked at, so no onset is given. A clear window, in which it stays under 1 just above the plasmon, is looked for only where the plasmon lies under 5 eV.", "The absorption of a small sphere of it in water has no strong, clear peak between 0.5 and 5 eV, but rises to 65 μm² per μm³ by 5 eV. The sphere's plasmon needs ε₁ near −3.5 and a small ε₂.", "From 2.67 eV to 3.12 eV, ε₁ is negative for one polarisation and positive for another, and that is the widest of several such stretches. But to count as hyperbolic it has to be larger in size than ε₂ in both, and no such range is 0.05 eV wide. Within that stretch it comes nearest at 2.75 eV, where ε is 3.2 + 18i across c and −5.5 + 28i along c."]}, "run_times": {"this_property": ["r²SCAN single point with independent-particle optics (6 atoms, 9×9×9 k-mesh, 35 empty bands, k·p interpolation between the k-points): 11 min on 4 vCPUs (AMD EPYC)."]}}